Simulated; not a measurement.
{"title": "PCl₂* → PCl* + Cl*, at the two atoms of one dimer (Si–PCl₂ and Si–Cl) on Si(001)-2×1", "sort": "decomposition of an adsorbed fragment", "process": "epitaxy on Si from the vapour, or its doping, pretreatment or contamination", "equation": "PCl₂* → PCl* + Cl*", "surface": "Si(001)-2×1: rows of dimers, eight to a cell. It is clean but for the reacting site. The site is the two atoms of one dimer (Si and Si), of which the first bears PCl₂ and the second Cl. In the equation, * marks a group on the surface.", "series": [{"series": "decomposition of an adsorbed fragment, as the reaction changes (crystal: Si; face: (001)-2×1; cover of the other sites: none; site: the two atoms of one dimer; other atom's group: Cl)", "what_changes": "the reaction", "here": "PCl₂* → PCl* + Cl*, at the two atoms of one dimer (Si–PCl₂ and Si–Cl)"}, {"series": "decomposition of an adsorbed fragment, as the crystal changes (reaction: PCl₂* → PCl* + Cl*; face: (001)-2×1; cover of the other sites: none; site: the two atoms of one dimer; other atom's group: Cl)", "what_changes": "the crystal", "here": "Si, at the two atoms of one dimer (Si–PCl₂ and Si–Cl)"}, {"series": "decomposition of an adsorbed fragment, as the crystal changes (reaction: PCl₂* → PCl* + Cl*; face: (001)-2×1; cover of the other sites: none; other atom's group: Cl; strain: that of growth on Si; at the two atoms of one dimer (Si–PCl₂ and Si–Cl))", "what_changes": "the crystal", "here": "Si"}, {"series": "decomposition of an adsorbed fragment, as the site changes (reaction: PCl₂* → PCl* + Cl*; crystal: Si; face: (001)-2×1; cover of the other sites: none; other atom's group: Cl)", "what_changes": "the site", "here": "at the two atoms of one dimer (Si–PCl₂ and Si–Cl)"}, {"series": "decomposition of an adsorbed fragment, as the top layers change (reaction: PCl₂* → PCl* + Cl*; crystal: Si; face: (001)-2×1; cover of the other sites: none; site: the two atoms of one dimer; other atom's group: Cl)", "what_changes": "the top layers", "here": "the crystal's own, at the two atoms of one dimer (Si–PCl₂ and Si–Cl)"}], "method": {"slab": "The slab has 7 atomic layers, and was built at the bulk's r²SCAN+rVV10 lattice constants. Its lowest two layers are held, as is the underside's ending of H. The top's reconstruction and cover were chosen, and weren't tested against others. For this record DFT relaxed all but the 64 held atoms of the slab's 148 (Si₁₁₂PH₃₂Cl₃), in a periodic cell of 15.37 by 15.37 Å at 90° (2.36 nm²) that is 25 Å high.", "dft": "Plane-wave PAW DFT in our DFT code, with a cutoff of 510 eV (around which the plane waves fade out), the single k-point (0.25, 0.25), Gaussian smearing of 0.02 eV and a dipole correction. Structures were converged on r²SCAN+rVV10's own forces, to 0.03 eV/Å unless a doubt says otherwise, by our optimiser, in which a learned potential only chooses the next point. Each energy is then a single point with a search for lower electronic states, magnetic ones included. The values in HSE06-D3(BJ), rev-vdW-DF2 and RPBE are such single points on r²SCAN+rVV10's structures, and not those methods' own minima or saddles. RPBE has no dispersion term, so can put a state that dispersion binds, as it does a large adsorbed molecule, far too high.", "search": "Paths were searched with the potential PET-MAD (PET-MAD-S 1.6, learned from r²SCAN without spin), with D3(BJ) added. From 16 choices of reacting atoms it relaxed 109 poses with the bonds half made, tried to climb from 16 of them to saddles, and drove the bonds from 10 other starts, and found 6 paths, repeats included. The choices were of these sorts: the group's Cl moves to a surface Si atom that is two bonds from its site, and its P atom bonds to a surface Si atom that is bonded to its site; the group's Cl moves to a surface Si atom that is two bonds from its site, and its P atom bonds to a surface Si atom that is two bonds from its site; the group's Cl moves to a surface Si atom that is two bonds from its site, and its P atom bonds to a surface Si atom that is three or more bonds from its site; the group's Cl moves to a surface Si atom that is three or more bonds from its site, and its P atom bonds to a surface Si atom that is bonded to its site; the group's Cl moves to a surface Si atom that is three or more bonds from its site, and its P atom bonds to a surface Si atom that is two bonds from its site; the group's Cl moves to a surface Si atom that is three or more bonds from its site, and its P atom bonds to a surface Si atom that is three or more bonds from its site. 3 of the lowest paths were then tried in DFT. The record gives one that runs downhill from the gas if there is one, and otherwise the lowest, preferring those without side reactions. Each saddle has a negative curvature in DFT, and was followed down on both sides. A lower path, or another reaction altogether, may exist.", "zero_point_terms": "They are harmonic, from the vibrations of 12 atoms at and around the reacting bonds, with all the others held. Each is for r²SCAN+rVV10's own states, and needn't suit a method whose value is between others.", "warnings": "The optimiser's points go through the program's interface for dynamics, which can warn of a trajectory's energy whenever the search jumps to an unrelated structure. A real change of electronic state at a given structure shows against its single point, and is then listed as a doubt."}, "known_errors": ["This sort of step missed our check against measurements. Against a barrier that we estimated from the measured lifetime of SiH₃ on Si(001) and an assumed prefactor, with zero-point terms added and the lowest of our mechanisms, r²SCAN+rVV10 was 0.34 eV too low (36% of its size). On the same structures the error was 0.34 eV (37%) in HSE06-D3(BJ), 0.53 eV (56%) in rev-vdW-DF2, 0.40 eV (43%) in RPBE.", "In 94 random steps of this kind, a second search with two to four times the tries found a path more than 0.1 eV lower, or one with no barrier, in 6, where barriers averaged 1.0 eV. Six slower ones hadn't ended, and neither search can find a mechanism that wasn't among its routes.", "On our structures, mostly of non-metals, VASP's single points repeated 133 of r²SCAN+rVV10's barriers to 0.008 eV on average (1% of their mean size), and 159 reaction energies to 0.012 eV (1%). A finer k-mesh moved such values by under 0.01 eV on average (under 1%), and by 0.17 eV at most.", "Energies are electronic ones, extrapolated to no smearing, with no zero-point, thermal or entropy terms and no spin–orbit coupling. They hold for this slab and coverage, and the slab's size wasn't varied for this case."], "doubts": ["Some of these results are doubtful; see the notes after them."], "reacting_bonds": {"site_and_mechanism": "the group's Cl moves to a surface Si atom that is two bonds from its site, and its P atom bonds to a surface Si atom that is two bonds from its site", "bonds_to_form": ["Cl148–Si7", "P146–Si15"], "bonds_to_break": ["P146–Cl148"]}, "outcome": "Two saddles were found on the path.", "values": [{"quantity": "barrier", "definition": "The energy of saddle 1 less that of the surface before the step. It's the path's largest rise from a minimum to a later saddle. The path itself starts 0.07 eV above the latter, and no barrier between those two was calculated.", "eV": {"r²SCAN+rVV10": 0.24, "HSE06-D3(BJ)": 0.42, "rev-vdW-DF2": 0.18, "RPBE": 0.28}, "agreement": "The slab's 3 methods with dispersion span 0.24 eV, or 100% of r²SCAN+rVV10's value.", "zero_point_term_to_add_eV": {"r²SCAN+rVV10": -0.02}}, {"quantity": "reverse barrier", "definition": "The energy of saddle 1 less that of the path's end. It's the largest such rise on the way back from the path's end.", "eV": {"r²SCAN+rVV10": 1.27, "HSE06-D3(BJ)": 1.32, "rev-vdW-DF2": 0.87, "RPBE": 1.02}, "agreement": "The slab's 3 methods with dispersion span 0.45 eV, or 35% of r²SCAN+rVV10's value.", "zero_point_term_to_add_eV": {"r²SCAN+rVV10": -0.04}}, {"quantity": "reaction energy", "definition": "The energy of the path's end less that of the surface before the step. It's negative where the step releases energy. The product is the minimum in which this path ends, and may not be the lowest.", "eV": {"r²SCAN+rVV10": -1.03, "HSE06-D3(BJ)": -0.9, "rev-vdW-DF2": -0.69, "RPBE": -0.74}, "agreement": "The slab's 3 methods with dispersion agree on the sign, and span 0.34 eV, or 33% of r²SCAN+rVV10's value. RPBE, without dispersion, has the same sign as r²SCAN+rVV10.", "zero_point_term_to_add_eV": {"r²SCAN+rVV10": 0.02}}, {"quantity": "reaction energy to the lowest product found", "definition": "The same equation's energy, to the lowest product of a separate search over sites and conformers, which was built by rule and relaxed by DFT. No path to that product was calculated. This case's series take this value. Its route or site, before it relaxed: the group's P atom bridges to a Si atom of the next dimer along the row, and what it loses takes that dimer's other atom. In it Si15 is bonded to P146, Si27, Si16 and Si31; Si16 is bonded to Cl147, Si28, Si32 and Si15; P146 is bonded to Cl148, Si11, Si15 and Si27; Cl147 is bonded to Si16.", "eV": {"r²SCAN+rVV10": -1.33, "HSE06-D3(BJ)": -1.24, "rev-vdW-DF2": -1.14, "RPBE": -1.29}, "agreement": "The slab's 3 methods with dispersion agree on the sign, and span 0.19 eV, or 14% of r²SCAN+rVV10's value. RPBE, without dispersion, has the same sign as r²SCAN+rVV10."}], "rate_constants": {"about": "log₁₀ of rates in s⁻¹ over one saddle at one site, by harmonic transition-state theory. Each takes its method's energies, and r²SCAN+rVV10's quantum vibrations of the atoms that the zero-point terms cover, with those under 50 cm⁻¹ raised to that. The spread is that of the methods with dispersion. It isn't the whole error, since tunnelling, other paths, anharmonic motion and the other atoms' entropy are left out. None is given where a barrier is too low for the theory, or from a molecule that the method binds by under 3kT. They haven't been checked against measurements, and aren't rates of growth or etching.", "tables": [{"of": "From the surface before the step over saddle 1.", "rates": [{"celsius": 400, "log10_per_second": {"r²SCAN+rVV10": 10.9, "HSE06-D3(BJ)": 9.5, "rev-vdW-DF2": 11.3, "RPBE": 10.5}, "spread_in_decades": 1.8}, {"celsius": 600, "log10_per_second": {"r²SCAN+rVV10": 11.3, "HSE06-D3(BJ)": 10.2, "rev-vdW-DF2": 11.6, "RPBE": 11.0}, "spread_in_decades": 1.4}, {"celsius": 800, "log10_per_second": {"r²SCAN+rVV10": 11.5, "HSE06-D3(BJ)": 10.7, "rev-vdW-DF2": 11.8, "RPBE": 11.3}, "spread_in_decades": 1.1}, {"celsius": 1000, "log10_per_second": {"r²SCAN+rVV10": 11.7, "HSE06-D3(BJ)": 11.0, "rev-vdW-DF2": 11.9, "RPBE": 11.5}, "spread_in_decades": 0.9}]}, {"of": "Backwards from the path's end over saddle 1.", "rates": [{"celsius": 400, "log10_per_second": {"r²SCAN+rVV10": 3.8, "HSE06-D3(BJ)": 3.4, "rev-vdW-DF2": 6.7, "RPBE": 5.6}, "spread_in_decades": 3.3}, {"celsius": 600, "log10_per_second": {"r²SCAN+rVV10": 5.9, "HSE06-D3(BJ)": 5.7, "rev-vdW-DF2": 8.2, "RPBE": 7.3}, "spread_in_decades": 2.5}, {"celsius": 800, "log10_per_second": {"r²SCAN+rVV10": 7.3, "HSE06-D3(BJ)": 7.1, "rev-vdW-DF2": 9.1, "RPBE": 8.4}, "spread_in_decades": 2.0}, {"celsius": 1000, "log10_per_second": {"r²SCAN+rVV10": 8.2, "HSE06-D3(BJ)": 8.0, "rev-vdW-DF2": 9.8, "RPBE": 9.2}, "spread_in_decades": 1.8}]}]}, "notes": ["HSE06-D3(BJ)'s values are less sure, since the program warned of the surface before the step, saddle 1, intermediate 1, saddle 2 and the path's end (dispersion reference change)."], "states": {"about": "All of these are r²SCAN+rVV10's, unless a key names another method. An atom's number is its place in the cell, and a bonded neighbour is any atom within about 1.3 times the sum of the covalent radii, which at a saddle can be a mere contact. Energies count from the surface before the step, with any arriving gas far away. An imaginary wavenumber is from DFT's curvature along a direction that the optimiser's model gave, so its size is a lower limit. Bader's charges are left out where their basins were doubtful, and on a slab with covalent bonds between like atoms, where their signs can mislead. Löwdin's are on another scale, and are too positive by the electrons that their orbitals miss, as their mean shows. Atoms' moments are Hirshfeld's. A slab's gap and edges are those of the whole thin slab at its k-points, surface states and underside included, so they aren't the material's own. Those points omit Γ, so they can overstate even the slab's gap, and serve only to compare states. The dipole is the whole cell's, and is positive where its positive end is on top.", "in_order": [{"state": "the surface before the step", "is": "a minimum", "energy_eV": 0.0, "lengths_Å": {"Cl148–Si7": 5.4, "P146–Si15": 4.69, "P146–Cl148": 2.09}, "bonded_neighbours_Å": {"Si7": "Si8 2.32, Si19 2.33, Si23 2.33", "Si15": "Si27 2.33, Si31 2.33, Si16 2.34", "P146": "Cl147 2.07, Cl148 2.09, Si11 2.30", "Cl148": "P146 2.09"}, "loewdin_charges_e": {"Si7": 0.23, "Si15": 0.24, "P146": 0.48, "Cl148": -0.18, "mean of all atoms": 0.04}, "gap_eV": {"r²SCAN+rVV10": 0.65, "HSE06-D3(BJ)": 1.03}, "band_edges_from_the_vacuum_eV": {"r²SCAN+rVV10": {"highest_filled": -5.44, "lowest_empty": -4.78}, "HSE06-D3(BJ)": {"highest_filled": -5.62, "lowest_empty": -4.59}}, "dipole_e_Å": -0.43}, {"state": "the path's start", "is": "a minimum", "energy_eV": 0.07, "lengths_Å": {"Cl148–Si7": 3.4, "P146–Si15": 4.42, "P146–Cl148": 2.08}}, {"state": "saddle 1", "is": "a saddle", "energy_eV": 0.24, "lengths_Å": {"Cl148–Si7": 2.2, "P146–Si15": 4.79, "P146–Cl148": 2.6}, "angles_deg": {"P146–Cl148–Si7": 109, "Cl148–P146–Si15": 153}, "imaginary_wavenumber_per_cm": 265, "bonded_neighbours_Å": {"Si7": "Cl148 2.20, Si23 2.35, Si19 2.41, Si8 2.41", "Si15": "Si16 2.30, Si27 2.38, Si31 2.40", "P146": "Cl147 2.05, Cl148 2.60, Si11 2.26", "Cl148": "Si7 2.20, P146 2.60"}, "loewdin_charges_e": {"Si7": 0.3, "Si15": -0.12, "P146": 0.39, "Cl148": -0.12, "mean of all atoms": 0.04}, "gap_eV": {"r²SCAN+rVV10": 0.15, "HSE06-D3(BJ)": 0.49}, "dipole_e_Å": -0.34}, {"state": "intermediate 1", "is": "a minimum", "energy_eV": -0.59, "lengths_Å": {"Cl148–Si7": 2.08, "P146–Si15": 4.27, "P146–Cl148": 3.82}, "bonded_neighbours_Å": {"Si7": "Cl148 2.08, Si23 2.35, Si19 2.35, Si8 2.40", "Si15": "Si16 2.31, Si31 2.38, Si27 2.38", "P146": "Cl147 2.08, Si11 2.26", "Cl148": "Si7 2.08"}, "loewdin_charges_e": {"Si7": 0.39, "Si15": -0.12, "P146": 0.22, "Cl148": -0.23, "mean of all atoms": 0.04}, "moments_muB": {"cell": 0.0, "P146": -0.71, "Si8": 0.57, "Si3": 0.48, "Si4": -0.43}, "gap_eV": {"r²SCAN+rVV10": 0.6, "HSE06-D3(BJ)": 0.95}, "dipole_e_Å": -0.46}, {"state": "saddle 2", "is": "a saddle", "energy_eV": -0.49, "lengths_Å": {"Cl148–Si7": 2.08, "P146–Si15": 3.48, "P146–Cl148": 4.8}, "angles_deg": {"P146–Cl148–Si7": 91, "Cl148–P146–Si15": 143}, "imaginary_wavenumber_per_cm": 77, "bonded_neighbours_Å": {"Si7": "Cl148 2.08, Si23 2.35, Si19 2.36, Si8 2.40", "Si15": "Si16 2.34, Si27 2.34, Si31 2.38", "P146": "Cl147 2.08, Si11 2.27", "Cl148": "Si7 2.08"}, "loewdin_charges_e": {"Si7": 0.38, "Si15": 0.04, "P146": 0.2, "Cl148": -0.23, "mean of all atoms": 0.04}, "moments_muB": {"cell": 0.0, "Si8": 0.59, "P146": -0.57, "Si16": -0.51, "Si15": 0.4}, "gap_eV": {"r²SCAN+rVV10": 0.61, "HSE06-D3(BJ)": 0.97}, "dipole_e_Å": -0.47}, {"state": "the path's end", "is": "a minimum", "energy_eV": -1.03, "lengths_Å": {"Cl148–Si7": 2.08, "P146–Si15": 2.43, "P146–Cl148": 5.75}, "bonded_neighbours_Å": {"Si7": "Cl148 2.08, Si23 2.37, Si19 2.38, Si8 2.40", "Si15": "Si27 2.32, Si16 2.39, Si31 2.45, P146 2.43", "P146": "Cl147 2.10, Si11 2.40, Si15 2.43", "Cl148": "Si7 2.08"}, "loewdin_charges_e": {"Si7": 0.38, "Si15": 0.11, "P146": 0.19, "Cl148": -0.23, "mean of all atoms": 0.04}, "moments_muB": {"cell": 0.0, "Si8": 0.59, "Si16": -0.57}, "gap_eV": {"r²SCAN+rVV10": 0.66, "HSE06-D3(BJ)": 1.03}, "dipole_e_Å": -0.48}]}, "structures": {"about": "Positions in Å of the reacting groups and the atoms that hold them, with the vacuum along +z. The slab is periodic in its plane, so two bonded atoms may be printed a cell apart. The minima and saddles are r²SCAN+rVV10's.", "the path's start": "Si7 8.72 3.83 14.59; Si8 10.96 3.88 15.27; Si11 8.41 7.68 14.91; Si15 8.23 11.54 15.20; Si16 10.43 11.53 14.53; Si19 7.78 1.82 13.84; Si23 7.78 5.77 13.71; Si27 7.80 9.67 13.80; Si31 7.81 13.45 13.84; P146 7.65 7.58 17.09; Cl147 5.61 7.63 16.63; Cl148 7.97 5.56 17.43", "saddle 1": "Si7 8.59 3.92 14.88; Si8 10.97 3.90 15.31; Si11 8.43 7.61 14.89; Si15 8.24 11.53 15.21; Si16 10.43 11.53 14.54; Si19 7.79 1.89 13.86; Si23 7.83 5.73 13.58; Si27 7.78 9.66 13.82; Si31 7.80 13.45 13.84; P146 7.67 7.11 16.96; Cl147 5.67 7.41 16.66; Cl148 7.63 4.52 16.76", "saddle 2": "Si7 8.36 3.83 14.98; Si8 10.76 3.86 14.95; Si11 8.41 7.75 14.95; Si15 8.39 11.45 14.94; Si16 10.72 11.49 14.90; Si19 7.79 1.86 13.82; Si23 7.76 5.78 13.81; Si27 7.81 9.58 13.64; Si31 7.79 13.48 13.87; P146 7.81 8.67 16.94; Cl147 5.76 8.68 16.63; Cl148 7.62 3.87 16.92", "the path's end": "Si7 8.35 3.85 15.02; Si8 10.75 3.86 14.97; Si11 8.43 7.96 14.95; Si15 8.39 11.24 14.97; Si16 10.77 11.43 14.91; Si19 7.78 1.87 13.84; Si23 7.75 5.86 13.92; Si27 7.84 9.61 13.42; Si31 7.77 13.39 13.97; P146 7.98 9.57 16.68; Cl147 5.89 9.52 16.58; Cl148 7.64 3.83 16.97"}, "notes_on_the_results": {"doubts": ["In at least one state a bare dimer is flat, with opposed spins, where the clean face's are buckled. ", "The program warned of the lowest product in HSE06-D3(BJ) (dispersion reference change)."]}, "run_times": ["relaxations with the learned potential PET-MAD and D3(BJ) (148 atoms): 70 s on 8 vCPUs (AMD EPYC).", "r²SCAN+rVV10 relaxation in our DFT code, with the learned potential PET-MAD choosing the steps, 13 runs (148 atoms): 64 to 988 s each on 16 vCPUs (AMD EPYC, Intel Xeon).", "r²SCAN+rVV10 single point in our DFT code, with a search for lower electronic states, 21 runs (148 atoms): 211 to 1,248 s each on 16 vCPUs (AMD EPYC, Intel Xeon, Intel Xeon Platinum 8488C).", "search for the step's paths with the learned potential PET-MAD and D3(BJ) (148 atoms): 4,394 s on 16 vCPUs (AMD EPYC).", "r²SCAN+rVV10 search for saddles and their ends in our DFT code, with the learned potential PET-MAD choosing the steps, 2 runs (148 atoms): 1,257 to 11,900 s each on 16 vCPUs (AMD EPYC, Intel Xeon).", "rev-vdW-DF2 single point in our DFT code, with a search for lower electronic states, 2 runs (148 atoms): 91 to 109 s each on 16 vCPUs (Intel Xeon).", "RPBE single point in our DFT code, with a search for lower electronic states, 2 runs (148 atoms): 48 to 147 s each on 16 vCPUs (AMD EPYC, Intel Xeon).", "HSE06-D3(BJ) single point in our DFT code, with a search for lower electronic states (148 atoms): 490 s on 16 vCPUs (AMD EPYC).", "rev-vdW-DF2 single points on 4 structures in our DFT code, with a search for lower electronic states (148 atoms): 1,227 s on 16 vCPUs (AMD EPYC).", "RPBE single points on 4 structures in our DFT code, with a search for lower electronic states (148 atoms): 1,392 s on 16 vCPUs (Intel Xeon).", "HSE06-D3(BJ) single points on 4 structures in our DFT code, with a search for lower electronic states (148 atoms): 4,365 s on 16 vCPUs (AMD EPYC).", "r²SCAN+rVV10 force constants by finite differences in our DFT code, 5 runs (148 atoms): 1,249 to 11,842 s each on 16 vCPUs (AMD EPYC, Intel Xeon).", "search for the lowest product with the learned potential PET-MAD and D3(BJ) (148 atoms): 464 s on 16 vCPUs (AMD EPYC).", "HSE06-D3(BJ) single point in our DFT code, with a search for lower electronic states (148 atoms): 34 s on one H100."]}